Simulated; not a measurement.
{"formula": "BiCuZrS4", "space_group": "Imma", "property": "Seebeck coefficient against doping and temperature", "of": {"carriers": "electrons"}, "method": {"name": "Boltzmann equation at a constant relaxation time, on r²SCAN's bands with spin–orbit coupling", "program": "The DFT code and BoltzTraP2 26.3.1", "known_error": "In our tests on 18 doped crystals with gaps under 1 eV in r²SCAN, it missed 76 measured coefficients by 24 μV/K in the median, and nine in ten by under 100."}, "notes": ["BoltzTraP2 interpolated the bands from 159 k-points that symmetry leaves distinct, and misses further points near the edges by about 2 meV.", "The undoped values hang on the gap, and the coefficient above all on the assumption that electrons and holes have the same relaxation time. At 300 K they hold only for a perfect crystal, since a real one's defects can outnumber so few carriers.", "Each mass is that of one parabolic band with as many electrons and the same conductivity or Seebeck coefficient. Those are of the electrons alone, and count the undoped crystal's own among them.", "The values without an axis are for grains of all orientations side by side.", "While one sign of carrier conducts, the coefficient depends on how the relaxation time changes with energy, and not on its length. The second set of values has scattering in proportion to the density of states, which in doped crystals missed measurements by more, nearly always falling short, and sometimes had the wrong sign.", "Doping only moves the Fermi level in the static crystal's bands, which is crude at 10²¹ per cm³. Phonon drag and polarons are left out, and whether the crystal can be so doped or so heated isn't calculated.", "The remaining notes are on the crystal's structure and ground state.", "r²SCAN puts Cu's and Ag's filled d levels too high, so such a compound's gap is typically 0.6 to 1.1 eV too narrow, and can close."], "caution": "Some of these results are doubtful; see the notes after them.", "structure": {"cell": {"a": 7.525, "b": 7.606, "c": 10.916}, "sites": [["Bi", "4a", 0, 0, 0], ["Cu", "4e", 0, 0.25, 0.6227], ["Zr", "4c", 0.25, 0.25, 0.25], ["S", "8h", 0, 0.0115, 0.2551], ["S", "8i", 0.2327, 0.25, 0.4845]], "relaxed_in": "r²SCAN", "starting_structure": "a calculated one from the Alexandria database"}, "values": {"net_doping_per_cm3": [1e+18, 1e+19, 1e+20, 1e+21], "seebeck_coefficient_microvolt_per_K": {"300 K": [-376, -191, -81, -22], "600 K": [-263, -300, -154, -47], "900 K": [-126, -233, -204, -68]}, "seebeck_coefficient_with_scattering_by_density_of_states_microvolt_per_K": {"300 K": [-313, -133, -10, -6], "600 K": [-308, -213, -59, -16], "900 K": [-202, -213, -107, -28]}, "seebeck_coefficient_by_axis_microvolt_per_K": {"a": {"300 K": [-386, -202, -95, -29], "600 K": [-352, -326, -176, -61], "900 K": [-248, -309, -230, -87]}, "b": {"300 K": [-375, -190, -82, -14], "600 K": [-329, -301, -152, -29], "900 K": [-198, -267, -197, -44]}, "c": {"300 K": [-362, -175, -40, -1], "600 K": [-8, -240, -86, -3], "900 K": [185, 27, -116, -12]}}, "conductivity_over_relaxation_time_1e18_per_ohm_m_s": {"300 K": [0.067, 0.65, 5.2, 33], "600 K": [0.11, 0.56, 4.8, 32], "900 K": [0.59, 0.79, 4.4, 30]}, "conductivity_over_relaxation_time_by_axis_1e18_per_ohm_m_s": {"a": {"300 K": [0.068, 0.67, 6.4, 56], "600 K": [0.11, 0.66, 6.3, 56], "900 K": [0.67, 0.98, 6.2, 55]}, "b": {"300 K": [0.09, 0.86, 6.8, 39], "600 K": [0.13, 0.74, 6.3, 37], "900 K": [0.69, 0.98, 5.7, 34]}, "c": {"300 K": [0.044, 0.41, 2.3, 3.1], "600 K": [0.074, 0.29, 1.8, 3.1], "900 K": [0.42, 0.42, 1.3, 3.0]}}, "undoped_seebeck_coefficient_microvolt_per_K": {"300 K": -142, "600 K": -87, "900 K": -108}, "undoped_seebeck_coefficient_with_scattering_by_density_of_states_microvolt_per_K": {"300 K": -418, "600 K": -260, "900 K": -198}, "undoped_seebeck_coefficient_by_axis_microvolt_per_K": {"a": {"300 K": -288, "600 K": -224, "900 K": -236}, "b": {"300 K": -329, "600 K": -203, "900 K": -185}, "c": {"300 K": 207, "600 K": 213, "900 K": 202}}, "undoped_conductivity_over_relaxation_time_1e18_per_ohm_m_s": {"300 K": 0.00064, "600 K": 0.084, "900 K": 0.58}, "undoped_conductivity_over_relaxation_time_by_axis_1e18_per_ohm_m_s": {"a": {"300 K": 0.00057, "600 K": 0.083, "900 K": 0.65}, "b": {"300 K": 0.00073, "600 K": 0.096, "900 K": 0.67}, "c": {"300 K": 0.00063, "600 K": 0.075, "900 K": 0.43}}, "undoped_carriers_of_each_sign_per_cm3": {"300 K": 5800000000000000.0, "600 K": 9.3e+17, "900 K": 8.2e+18}, "fermi_level_above_the_conduction_band_bottom_eV": {"300 K": [-0.05, 0.02, 0.16, 0.43], "600 K": [-0.14, -0.03, 0.12, 0.42], "900 K": [-0.14, -0.09, 0.08, 0.41]}, "conductivity_mass_in_electron_masses": {"300 K": [0.42, 0.43, 0.54, 0.86], "600 K": [0.5, 0.51, 0.59, 0.88], "900 K": [0.59, 0.6, 0.65, 0.92]}, "seebeck_mass_in_electron_masses": {"300 K": [0.4, 0.41, 0.61, 0.75], "600 K": [0.52, 0.54, 0.69, 0.79], "900 K": [0.65, 0.66, 0.73, 0.78]}, "highest_power_factor_over_relaxation_time_1e10_W_per_m_K2_s": {"300 K": 4.9, "600 K": 13, "900 K": 22}, "doping_at_that_power_factor_per_cm3": {"300 K": 2e+20, "600 K": 3e+20, "900 K": 3e+20}, "seebeck_coefficient_at_that_power_factor_microvolt_per_K": {"300 K": -67, "600 K": -111, "900 K": -139}, "with_a_coefficient_of_at_least_100_microvolt_per_K": {"highest_power_factor_over_relaxation_time_1e10_W_per_m_K2_s": {"300 K": 2.8}, "doping_at_that_power_factor_per_cm3": {"300 K": 5e+19}, "seebeck_coefficient_at_that_power_factor_microvolt_per_K": {"300 K": -101}}, "gap_of_these_bands_eV": 0.38}, "ground_state": {"method": "r²SCAN", "program": "dft", "energy_above_hull_meV_per_atom": 17, "magnetic_order": "none"}, "notes_on_the_results": {"notes": ["The undoped crystal's own electrons and holes change the coefficient by 10 μV/K or more up to 10¹⁸ per cm³ at 600 K and up to 10¹⁹ at 900 K, and the second set's often at heavier doping and lower temperature too. Those values hang on the gap, and on giving electrons and holes the same relaxation time. r²SCAN usually makes a gap too narrow. HSE06 gives these bands a gap of 0.87 eV.", "The bands have a gap of 0.38 eV, against a gap of 0.43 eV without spin–orbit coupling.", "Within 0.3 eV of their bottom, the conduction bands have minima at Γ (one valley) and at the zone-boundary point k = (0, 0, 1) (one valley, 0.19 eV higher). Here k is in the reciprocal axes of the conventional cell. Valleys with a barrier of under 15 meV between them count as one.", "The highest power factor is sought among the dopings of 10¹⁷ to 10²¹ per cm³ that give the coefficient the carriers' own sign, and leave the Fermi level within 0.5 eV of the gap. At 300 K its coefficient is under 100 μV/K in size, so the carriers' own conduction of heat would leave a poor thermoelectric."]}, "run_times": {"this_property": ["r²SCAN+SOC single point with band energies, 3 runs (14 atoms, 72 k-points): from 20 s (bands at 72 k-points) to 39 s (bands at 27 k-points) on 16 vCPUs, summing to 86 s.", "BoltzTraP2, band interpolation and Boltzmann transport (14 atoms, 12 bands, 159 irreducible k-points): 4 s on 4 vCPUs (AMD EPYC).", "BoltzTraP2, band interpolation and search for valleys (14 atoms, 12 bands, 159 irreducible k-points): 2 s on 4 vCPUs (AMD EPYC).", "Together these used 23 vCPU-minutes."]}}